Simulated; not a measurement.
{"formula": "VRhPt2", "space_group": "Ama2", "property": "magnetic ground state among collinear orders", "method": {"name": "r²SCAN", "program": "dft", "known_error": "On metals of V to Ni other than oxides and halides in our tests, it told rightly whether a magnet has a net moment or is an antiferromagnet in 82 of 96, made strong magnets' net moments 14% too large on average, and gave moments to 13 of 22 that have no magnetic order. Its competing phases and elements may have used any of our builds. Put on one zero, their energies agreed within 0.13 meV per atom in nine of ten, but about one magnetic run in fifty ended in another state."}, "notes": ["The moments are spins alone, and a site's is that within a sphere whose radius is about 0.4 of its atom's shortest bond.", "A label such as Pt1 counts that element's sites, in the structure's order.", "The values with spin–orbit coupling rest on a further run, with no atom moved and the spins started along c. All the others leave it out.", "The polarisation is averaged over about 0.1 eV.", "Moments that are too large can reverse the polarisation's sign, as they do in iron.", "In our tests r²SCAN made most magnetic metals' net moments too large, a few by over half. A weak moment can be several times too large, and even a large one may not be real."], "caution": "Some of these results are doubtful; see the notes after them.", "values": {"magnetic_order": "ferrimagnetic", "kind_of_order_is_decided_in_this_method": true, "net_moment_μB_per_formula_unit": 0.16, "magnetisation_T": 0.033, "site_moments_μB": {"V": 0.9, "Rh": -0.5, "Pt1": -0.18, "Pt2": -0.15}, "spin_polarisation_at_fermi_level_percent": 50, "with_spin_orbit": {"sizes_of_spin_moments_μB": {"V": 0.85, "Rh": 0.42, "Pt": 0.13}, "net_spin_moment_μB_per_formula_unit": 0.25}, "without_it_on_the_same_k_points": {"sizes_of_spin_moments_μB": {"V": 0.89, "Rh": 0.48, "Pt": 0.15}, "net_spin_moment_μB_per_formula_unit": 0.2}, "list_of_orders": [{"order": "the ground state's order (spins opposed in all of the Rh–V pairs at 2.69 Å, none of the V–V pairs at 3.80 Å, none at 3.88 Å and none at 5.47 Å)", "energy_meV_per_magnetic_atom": 0}, {"order": "spins opposed in all of the V–V pairs at 3.80 Å, all at 3.88 Å and none at 5.47 Å (no moment on Rh)", "energy_meV_per_magnetic_atom": 7.1}, {"order": "spins opposed in half of the V–V pairs at 3.80 Å, half at 3.88 Å and none at 5.47 Å (0.1 μB on Rh)", "energy_meV_per_magnetic_atom": 8.5}]}, "structure": {"cell": {"a": 4.396, "b": 9.459, "c": 5.497}, "sites": [["V", "4b", 0.25, 0.1636, 0], ["Rh", "4b", 0.25, 0.418, 0.2559], ["Pt", "4b", 0.25, 0.1679, 0.5073], ["Pt", "4b", 0.25, 0.414, 0.749]], "relaxed_in": "r²SCAN", "starting_structure": "a calculated one from the Open Quantum Materials Database"}, "ground_state": {"method": "r²SCAN", "program": "dft", "energy_above_hull_meV_per_atom": 14}, "notes_on_the_results": {"notes": ["By their coarse meshes of k-points, the list's energies can be several meV off.", "Spins are opposed in all of the Rh–V pairs at 2.69 Å and in none of the Rh–Rh pairs at 2.69 Å.", "This is the lowest state found from 15 collinear starts. The list's distances and energies, per V or Rh atom, are from rougher runs with fewer k-points, on the structure relaxed from parallel spins. Some spins of a parallel start turned over by themselves, so there is no relaxed parallel state to compare with. The list leaves out further states, from +16.9 up."]}}